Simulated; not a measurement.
{"formula": "MnIr", "space_group": "P4/mmm", "property": "dilute substitutional solute", "of": {"solute": "Sn"}, "method": {"name": "r²SCAN supercell, relaxed in a fixed cell and corrected for its strain", "program": "dft", "known_error": "In pure non-magnetic metals, plain r²SCAN missed 22 measured heats of solution by 0.13 eV on average and up to 0.5, 32 changes of volume by 0.6 Å³ and up to 3.8, with transition metals' the worst, and 18 bindings with a vacancy by 0.07 eV and up to 0.2, and all three heats at saturation were 0.3 to 0.7 eV too high; no compound was checked; no magnet was checked in this functional."}, "notes": ["One atom of Sn took the place of one of Ir or Mn in an antiferromagnetic supercell of 64 atoms that repeats every 10.6 Å, and the atoms were relaxed in the fixed cell. Each of two unlike sites was calculated.", "No site between the atoms was calculated. Each relaxation kept its starting symmetry, so a lower form with less would have been missed. Zero-point motion and the entropy of vibrations are left out.", "The values leave out spin–orbit coupling.", "The remaining notes are on the crystal's structure and ground state.", "r²SCAN can give a metal moments that are too large, or that the real one lacks, and can choose the wrong order.", "r²SCAN's large moments on Mn made several metals' volumes over 5% too large in our tests."], "caution": "Some of these results are doubtful; see the notes after them.", "structure": {"cell": {"a": 2.739, "c": 3.613}, "sites": [["Mn", "1a", 0, 0, 0], ["Ir", "1d", 0.5, 0.5, 0.5]], "relaxed_in": "r²SCAN", "starting_structure": "a measured one from the Crystallography Open Database"}, "values": {"replaces": "Ir", "heat_of_solution_from_its_element_eV": -0.03, "chemical_potential_of_the_replaced_atom_for_that_heat_from_its_element_eV": -0.66, "heat_of_solution_at_saturation_eV": 0.08, "change_of_volume_Å3_per_solute_atom": 8.5}, "ground_state": {"method": "r²SCAN", "program": "dft", "energy_above_hull_meV_per_atom": 0, "magnetic_order": "antiferromagnetic"}, "notes_on_the_results": {"notes": ["Its heat of solution on Ir is −0.03 eV, counted from grey Sn (space group Fd-3m), so dissolving it gives off heat. That is for the growth of the host that favours the solute most, with a chemical potential, counted from the element at 0 K, of −0.66 eV for Ir, in equilibrium with solid Mn₂Ir from Alexandria. It would be 0.19 eV on Mn, in the growth that favours each. At saturation the heat on Ir is 0.08 eV, with chemical potentials, counted from the elements at 0 K, of −0.12 eV for Sn and −0.66 eV for Ir, in equilibrium with solid Mn₂Ir from Alexandria and solid IrSn₂ from the Materials Project. The higher that is, the less dissolves. r²SCAN puts grey tin about 0.1 eV too low beside the metal, which raises a heat that is counted from it.", "Relaxing moves the nearest atoms: 8 Mn by 0.08 Å outwards on average; 4 Ir by 0.03 Å outwards on average. By the cell's stress and the host's bulk modulus, each atom of Sn would swell the crystal by 8.5 Å³, or 63% of a mean atom's volume. For the fixed cell's strain, 0.04 eV has been taken off its energy there. For so large a misfit, larger cells changed the heats by up to 0.2 eV in our tests. The Sn has next to no moment."]}, "run_times": {"this_property": ["Choice of a supercell: 3 s on 16 vCPUs (Intel Xeon).", "r²SCAN single point, 3 runs (4 atoms, 3,072 k-points, spin-polarised): 15 to 18 s each on 4 vCPUs (AMD EPYC), summing to 50 s.", "r²SCAN single point, 2 runs (64 atoms, 192 k-points, spin-polarised): 2.9 to 3.9 min each on 16 vCPUs (AMD EPYC).", "r²SCAN relaxation in a fixed cell, 4 runs (64 atoms, 16 k-points, spin-polarised): from 47 s (3 steps) to 77 s (5 steps) on 16 vCPUs, summing to 4.1 min.", "Together these used 3.0 vCPU-hours.", "Its runs, timed or not, include those on the perfect crystal, but not any shared ones behind its elements' energies and its competing phases."]}}